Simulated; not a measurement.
{"fragment": "TaHCp", "formula": "TaC5H6", "abbreviations": {"Cp": "cyclopentadienyl, C5H5"}, "face": "TaSi₂(10-12)", "about": "Part of a network of reactions for the thermal atomic layer deposition of TaSi2 on itself. The slab was cut from the crystal at rev-vdW-DF2's lattice (a = 4.800, c = 6.586 Å), and is 7.6 Å thick, with its lowest 52% of atoms held and Si outermost. In rev-vdW-DF2 it had the lowest surface energy of 24 endings of 6 low-index faces that aren't polar, each in its smallest cell, at chemical potentials midway between those of the film's equilibria with its two neighbouring solids. In rev-vdW-DF2's tests of this slab with Cl, CO and an adatom, a finer k-mesh than the energies' moved an energy of adsorption by up to 0.009 eV (0.6%), a wider cell (where the site was the same) by 0.01 eV (0.7%), and more held layers by 0.06 eV (3.8%), where the percentages are of those energies' mean size.", "method": "Plane-wave PAW DFT. rev-vdW-DF2 made the structures and vibrations, from starts that learned potentials proposed, and r²SCAN+rVV10, optB88-vdW and RPBE are single points on those structures. optB88-vdW is close kin to rev-vdW-DF2, so their agreement shows little, and RPBE has no dispersion, so it binds large fragments too weakly. A star marks what is adsorbed. Each fragment is alone in its cell on a clean face, where a film that grows is crowded and rough. Energies are electronic, with no zero-point energy unless they say so. The slab is Ta27Si60, with its lowest 45 atoms held, in a cell of 1.53 nm² by 25 Å, with a dipole correction. Its k-mesh is 2×2 shifted for structures and 3×3 shifted for energies, which are extrapolated from a Gaussian smearing of 0.2 eV. Each energy had a search for lower electronic states. rev-vdW-DF2's also tested for a magnet, and the other methods have spin only where it found one. Free molecules and solids were relaxed in rev-vdW-DF2 too, in cells and meshes of their own, and each method has one cutoff for them and the slab. Atoms count as bonded within 1.22 times the sum of their covalent radii plus 0.1 Å, and hollows of different stacking aren't told apart. Wavenumbers are with the slab held still, so by the reduced mass the stretch of a bond to one of its atoms is too low, by up to about half where that atom is much the lighter.", "search": "The learned potential PET-MAD relaxed 112 starts, which were made by docking it at random sites. It then tried 96 changes to the lowest. Another learned potential relaxed 144 more starts. DFT relaxed 5 of the proposed structures.", "known_errors": ["Against 9 binding energies of H, O and small molecules on Ru, Rh and Ir, derived from measurements, the mean absolute error was 0.33 eV (29% of the mean size) in rev-vdW-DF2, 0.49 (43%) in r²SCAN+rVV10, 0.33 (29%) in optB88-vdW and 0.29 (25%) in RPBE. In rev-vdW-DF2, all of them were too strong. RPBE's error is mostly that of NH₃ and two alkanes, which it binds too weakly or not at all. In rev-vdW-DF2, 7 differences between them of over 0.2 eV (0.61 on average) were 25% off, and 100% had the right sign. So rev-vdW-DF2 missed our pass mark (0.2 eV and 25%, with differences under 50% off and 85% right in sign). Trends between faces are barely tested. No measured case had a halogen, a precursor or a large ligand, or was on Mo or a compound.", "In all 26 whole reactions that were checked against tabulated enthalpies (of metal halides, carbonyls and RuO₄), all four methods put the way from the gaseous precursor to the film too far uphill, by a mean 1.6 to 1.9 eV a molecule (47% to 57% of the mean size). Their spread doesn't show this error, and how it's shared among the steps is unknown.", "A random 75 early fragments were searched again, about three times as hard and from another seed. In rev-vdW-DF2 that found a state over 0.1 eV lower (3% of a mean formation energy) in 6 of them, by at most 0.8 eV. The larger ones among them had had about 50 to 65 starts on PET-MAD, where later ones have 112."], "first_starts_that_became_something_else_on_PET-MAD": {"TaH(cyclo[CCHCHCHCH])* + H*": 1, "Ta(Cp)* + H*": 1, "Ta(CpH)*": 1}, "formation_energy_eV": {"reaction": "Ta(solid) + 5 CH4(g) → TaH(Cp)* + 7 H2(g)", "rev-vdW-DF2": 3.14, "r²SCAN+rVV10": 3.53, "optB88-vdW": 3.2, "RPBE": 4.44, "range": "1.30 eV, 36% of their mean size (0.39 eV without RPBE)", "signs": "agree"}, "in_rev-vdW-DF2": {"bonded": "Ta to 4 Si and 2 Ta; H to 1 Ta", "bonds_to_the_slab_Å": {"Ta1–Si(s)": [2.55, 2.6, 2.65, 2.86], "Ta1–Ta(s)": [2.87, 3.6], "H12–Ta(s)": [1.96]}, "own_bonds_Å": {"Ta1–C2": 2.4, "Ta1–C4": 2.39, "C2–C4": 1.43, "Ta1–C6": 2.4, "C4–C6": 1.43, "Ta1–C8": 2.43, "C6–C8": 1.42, "Ta1–C10": 2.42, "C2–C10": 1.43, "C8–C10": 1.43, "Ta1–H12": 1.86}, "bader_charge_e": 0.44, "bader_charges_e": {"Ta1": 1.25, "C2": -0.15, "C4": -0.14, "C6": -0.15, "C8": -0.15, "C10": -0.15}, "work_function_eV": {"clean": 4.94, "with_it": 4.18}, "d_band_centre_of_the_bonded_atoms_when_clean_eV": 0.62, "largest_move_of_a_slab_atom_Å": 0.29, "wavenumbers_cm-1": "55 63 72 106 133 146 306 326 330 591 597 640 794 803 813 822 827 880 890 994 999 1048 1053 1103 1246 1276 1344 1348 1405 1411 1413 3135 3140 3150 3154 3161", "poses_and_their_eV_above_it_on_the_structures_mesh": [["Ta to 4 Si and 2 Ta; H to 1 Ta", 0.0], ["Ta to 3 Si and 3 Ta; H to 2 Ta", 0.13], ["Ta to 5 Si and 2 Ta; H to 1 Ta", 0.23], ["Ta to 3 Si and 2 Ta; H to 1 Ta", 0.25]], "structure_Å": "Ta1 0.00 0.00 1.02; C2 1.28 -0.46 2.99; H3 2.37 -0.39 3.00; C4 0.37 0.59 3.30; H5 0.64 1.62 3.55; C6 -0.95 0.07 3.22; H7 -1.87 0.62 3.42; C8 -0.86 -1.31 2.88; H9 -1.70 -1.99 2.75; C10 0.52 -1.64 2.73; H11 0.93 -2.62 2.48; H12 0.34 1.82 1.15; Si(s) -0.41 -0.35 -1.58; Ta(s) -2.82 -1.35 -0.76; Ta(s) 0.39 2.21 -0.77; Si(s) 1.42 -1.88 -0.60; Si(s) 2.29 0.47 -0.10; Si(s) -2.11 1.06 0.06"}, "run_times": ["a search for a fragment's poses with the learned potential PET-MAD (99 atoms): 1,366 s on 16 vCPUs (Intel Xeon).", "relaxations with a learned potential, and not DFT (99 atoms): 17 s on one shared H100.", "rev-vdW-DF2 relaxation of a slab, 6 runs (87 to 99 atoms): 36 to 444 s each on 16 vCPUs (AMD EPYC, Intel Xeon).", "rev-vdW-DF2 single point on a slab, with a search for lower electronic states, 3 runs (87 to 99 atoms): 24 to 341 s each on 16 vCPUs (AMD EPYC).", "r²SCAN+rVV10 single point on a slab, with a search for lower electronic states, 2 runs (87 to 99 atoms): 135 to 355 s each on 16 vCPUs (AMD EPYC).", "optB88-vdW single point on a slab, with a search for lower electronic states, 2 runs (87 to 99 atoms): 43 to 84 s each on 16 vCPUs (AMD EPYC).", "RPBE single point on a slab, with a search for lower electronic states, 2 runs (87 to 99 atoms): 48 to 68 s each on 16 vCPUs (AMD EPYC).", "rev-vdW-DF2 force constants of an adsorbate by finite differences in the DFT code, 2 runs (99 atoms): 1,334 to 2,291 s each on 16 vCPUs (Intel Xeon)."]}